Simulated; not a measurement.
{"formula": "C12H10O4", "space_group": "P-1", "property": "Bader charges", "method": {"name": "r²SCAN+rVV10, with Bader's analysis of the density", "program": "our DFT code", "known_error": "In our tests on over 100 crystals, our DFT code's and VASP's mean charges of an element differed by 0.01 e in the median, and by about 0.3 e at most, in perchlorates, where our DFT code's match a calculation with all the electrons."}, "notes": ["Sites are numbered by element in the order of the structure's list, and are given only where an element's atoms differ by 0.05 e or more.", "A Bader charge is not an oxidation state: in a salt it's usually smaller, and in an alloy it also counts how the atoms share the space.", "Our own script averages the atoms' charges, and gives any maximum of the density on a bond between two like atoms of a non-metal or metalloid to those atoms.", "The remaining notes are on the crystal's structure and ground state.", "In a crystal of molecules, the gap in r²SCAN+rVV10 was typically 35 to 45% narrower than by G₀W₀ in our tests."], "values": {"mean_charges_e": {"C": 0.29, "H": 0.13, "O": -1.2}, "charges_of_unlike_sites_e": {"C1": -0.02, "C2": 0.03, "C3": 0.53, "C4": 1.48, "C5": 0.01, "C6": 0.0, "C7": -0.01, "C8": 0.63, "C9": 0.0, "C10": -0.03, "C11": 0.93, "C12": -0.03, "H1": 0.12, "H2": 0.08, "H3": 0.08, "H4": 0.05, "H5": 0.06, "H6": 0.08, "H7": 0.08, "H8": 0.05, "H9": 0.64, "H10": 0.05, "O1": -1.16, "O2": -1.23, "O3": -1.22, "O4": -1.2}, "mean_basin_volumes_Å3": {"C": 8.9, "H": 5.9, "O": 16.2}}, "structure": {"cell": {"a": 7.213, "b": 8.266, "c": 8.828, "alpha": 68.59, "beta": 74.17, "gamma": 88.64}, "sites": [["C", "2i", 0.0141, 0.2742, 0.209], ["C", "2i", 0.0556, 0.1174, 0.1835], ["C", "2i", 0.055, 0.0362, 0.6985], ["C", "2i", 0.1281, 0.7946, 0.1488], ["C", "2i", 0.1264, 0.7224, 0.652], ["C", "2i", 0.2034, 0.0391, 0.5546], ["C", "2i", 0.2097, 0.1085, 0.0445], ["C", "2i", 0.2333, 0.8771, 0.5326], ["C", "2i", 0.2421, 0.9511, 0.0301], ["C", "2i", 0.3199, 0.3687, 0.4433], ["C", "2i", 0.3243, 0.1951, 0.4269], ["C", "2i", 0.3322, 0.27, 0.9204], ["H", "2i", 0.0976, 0.3946, 0.1202], ["H", "2i", 0.1538, 0.6022, 0.6302], ["H", "2i", 0.1838, 0.4245, 0.4298], ["H", "2i", 0.2425, 0.3695, 0.8636], ["H", "2i", 0.3321, 0.3575, 0.5669], ["H", "2i", 0.3558, 0.9361, 0.9282], ["H", "2i", 0.4088, 0.3253, 0.9841], ["H", "2i", 0.4386, 0.4541, 0.3419], ["H", "2i", 0.4189, 0.9945, 0.328], ["H", "2i", 0.4388, 0.2425, 0.8207], ["O", "2i", 0.0188, 0.1897, 0.7173], ["O", "2i", 0.1424, 0.6487, 0.1475], ["O", "2i", 0.3637, 0.8683, 0.3974], ["O", "2i", 0.4394, 0.1835, 0.2977]], "relaxed_in": "r²SCAN+rVV10", "starting_structure": "a measured one from the Crystallography Open Database"}, "ground_state": {"method": "r²SCAN+rVV10", "program": "our DFT code", "energy_above_hull_meV_per_atom": 200, "magnetic_order": "none"}, "notes_on_the_results": {"notes": ["The remaining notes are on the crystal's structure and ground state.", "Its volume ends 7% smaller than in the measured structure from which it began. The calculation leaves out thermal and zero-point expansion."]}, "run_times": {"this_property": ["Our DFT code, r²SCAN+rVV10 single point with Bader charges (52 atoms, 96 k-points): 29 s on 16 vCPUs (AMD EPYC)."]}}